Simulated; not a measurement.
{"formula": "BaNi2Al5", "space_group": "Immm", "property": "electric field gradients and quadrupole couplings", "method": {"name": "r²SCAN", "program": "our DFT code", "known_error": "In our tests on 74 crystals, 83 quadrupole couplings of various elements lay typically 10% from the measured ones, and within 25% four times in five, though small ones can be far off."}, "notes": ["The gradients are for atoms at rest. Vzz is the tensor's principal value of largest size. A coupling is the size of eQVzz/h, for the isotope's tabulated quadrupole moment Q (Stone, IAEA, INDC(NDS)-0833, 2021). A site's number counts its element's sites in the structure's order.", "The gradient at Ni is less sure than the known error says. In our repeats of gradients over 0.3 × 10²¹ V/m² that passed our other checks, our DFT code's and VASP's sizes differed by over a quarter at 17 of 48 sites of Ni and 12 of 44 of Ir, against 4% of all others."], "caution": "Some of these results are doubtful; see the notes after them.", "structure": {"cell": {"a": 4.055, "b": 7.091, "c": 10.188}, "sites": [["Ba", "2a", 0, 0, 0], ["Ni", "4j", 0.5, 0, 0.2753], ["Al", "2d", 0.5, 0, 0.5], ["Al", "8l", 0, 0.1869, 0.3298]], "relaxed_in": "r²SCAN", "starting_structure": "a calculated one from the Alexandria database"}, "values": {"sites": {"Ba": {"Vzz_1e21_V_per_m2": 8.82, "asymmetry": 0.8, "isotope": "137Ba", "quadrupole_coupling_size_MHz": 50.3, "highest_NQR_line_MHz": 27.7}, "Ni": {"Vzz_1e21_V_per_m2": -1.23, "asymmetry": 0.48, "isotope": "61Ni", "quadrupole_coupling_size_MHz": 4.83, "highest_NQR_line_MHz": 2.5}, "Al1": {"Vzz_1e21_V_per_m2": -5.24, "asymmetry": 0.02, "Vzz_axis": "along c (towards a neighbouring Ni)", "isotope": "27Al", "quadrupole_coupling_size_MHz": 18.6, "highest_NQR_line_MHz": 5.57}, "Al2": {"Vzz_1e21_V_per_m2": 2.63, "asymmetry": 0.38, "Vzz_axis": "along c", "isotope": "27Al", "quadrupole_coupling_size_MHz": 9.31, "highest_NQR_line_MHz": 2.72}}}, "ground_state": {"method": "r²SCAN", "program": "our DFT code", "energy_above_hull_meV_per_atom": 30, "magnetic_order": "none"}, "notes_on_the_results": {"notes": ["By Löwdin's projections, Al1's p orbital along the axis of Vzz holds 0.85 electrons, and the two across it 0.62 each on average; Al2's p orbital along the axis of Vzz holds 0.68 electrons, and the two across it 0.78 each on average. These counts move charge from anions to cations, so they compare only between sites with like neighbours, and to about 0.03 electron. In our tests such counts followed large changes of a gradient, but not always those of about 10%.", "At Ba and Ni, a coarser mesh of k-points may change the gradient by up to a quarter, or by 0.04 × 10²¹ V/m² where it is small.", "Where the asymmetry is near 1, Vzz's sign and axis say little."]}, "run_times": {"this_property": ["Our DFT code, r²SCAN single point with electric field gradients, 2 runs (8 atoms): 12 s (1,536 k-points) and 13 s (2,560 k-points) on 16 vCPUs (AMD EPYC).", "Our DFT code, r²SCAN single point (8 atoms, 576 k-points): 15 s on 4 vCPUs (AMD EPYC).", "Together these used 7.7 vCPU-minutes."]}}